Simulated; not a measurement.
{"formula": "Ra3Nb2S7", "space_group": "I4/mmm", "property": "optical response and colour of a metal", "method": {"name": "r²SCAN+rVV10", "program": "dft", "known_error": "In our tests on 21 metals, its reflectance near 633 nm missed the measured one by 4 percentage points in the median, but by 19 to 28 in copper, TiN and AuAl₂, and in an earlier test by 38 in VN."}, "notes": ["The spectrum is that of independent particles, without local fields or spin–orbit coupling. The free electrons' damping isn't calculated, but taken as 0.1 eV. The transitions between bands are smeared by 0.1 eV, and their lifetimes, which would smooth peaks and dips, are left out.", "A reflectance is a flat surface's at normal incidence, and the colour is that of its mirror reflection in daylight. They and ε are means over polarisations. The film is free-standing and has that mean ε, and the sunlight is AM1.5G. The sphere is far smaller than the wavelength, and a value for a range is a mean over photon energy.", "The lowest plasmon is taken as the first energy at which ε₁ rises through zero with an ε₂ under 2, or under 5 if that zero is sharp. The strongest peak of energy loss can lie far higher.", "The remaining notes are on the crystal's structure and ground state.", "Nearly all the compounds of Ra from which the hull is built are copies of like elements' compounds, so a missing competing phase is likelier than usual."], "caution": "Some of these results are doubtful; see the notes after them.", "structure": {"cell": {"a": 4.86, "c": 25.89}, "sites": [["Ra", "2a", 0, 0, 0], ["Ra", "4e", 0, 0, 0.1832], ["Nb", "4e", 0, 0, 0.4056], ["S", "2b", 0, 0, 0.5], ["S", "4e", 0, 0, 0.3068], ["S", "8g", 0, 0.5, 0.0946]], "relaxed_in": "r²SCAN+rVV10", "starting_structure": "a guess, made by putting other elements into another crystal's structure, with its cell estimated from like compounds, by learned potentials and a fit to DFT's volumes"}, "values": {"unscreened_plasma_energy_of_free_electrons_eV": 2.93, "least_unscreened_plasma_energy_over_polarisations_eV": 0.27, "polarisation_of_plasmon_and_onset": "across c", "lowest_plasmon_eV": 1.22, "interband_onset_eV": null, "width_of_clear_window_above_plasmon_eV": 0.39, "reflectance_percent": {"450 nm": 34, "550 nm": 27, "633 nm": 23, "650 nm": 22}, "permittivity_at_633_nm": {"ε1": 7.0, "ε2": 2.7}, "interband_ε2": {"0.5 eV": 0.66, "0.75 eV": 3.6, "1 eV": 15, "1.25 eV": 3.6, "1.5 eV": 0.43, "2 eV": 2.7, "3 eV": 9.6, "5 eV": 4.3}, "colour_CIELAB": {"L*": 59, "a*": -3, "b*": -11, "C*": 11}, "sunlight_absorbed_by_an_opaque_piece_percent": 63, "daylight_through_a_10_nm_film_percent": 62, "width_of_hyperbolic_range_eV": 0.59, "absorption_of_a_small_sphere_in_water_um2_per_um3": {"400 to 700 nm": 9.2, "700 to 1350 nm": 15}, "mean_interband_ε2_from_800_to_2500_nm": 5.3}, "ground_state": {"method": "r²SCAN+rVV10", "program": "dft", "energy_above_hull_meV_per_atom": 18, "magnetic_order": "none"}, "notes_on_the_results": {"notes": ["The free electrons' plasma energy is 2.93 eV (3.6 across c and 0.3 along c). The plasmon is given for light polarised across c, where the crystal conducts best. With the transitions between bands, the lowest plasmon lies at 1.22 eV, where that polarisation's ε₁ rises through zero and ε₂, with the free electrons' part, is 0.82. By axis, the lowest plasmons are: 1.22 eV across c and 1.53 eV along c.", "Up to 8 eV, the mean ε₂ of the transitions between bands has local peaks of 15 at 1.0 eV, 9.8 at 3.0 eV and 6.9 at 5.6 eV. For light polarised across c, the ε₂ of the transitions between bands is already over 1 at 0.3 eV, the lowest energy that is looked at, so no onset is given. But it falls under 1 higher up. Counting only energies below 5 eV, it stays there longest from 0.43 eV, and that stretch ends at 1.61 eV. It stays under 1 from the plasmon up to 1.61 eV, which is a clear window of 0.39 eV.", "At 633 nm, depending on the polarisation, it reflects 24% across c and 21% along c, a contrast of 3 points.", "Between 0.5 and 5 eV, a small sphere of it in water absorbs with its most prominent peak at 1.44 eV, where its cross-section for each volume is 74 μm² per μm³ and ε is −3.3 + 0.58i for the polarisation that absorbs most. The sphere's plasmon needs ε₁ near −3.5 and a small ε₂.", "From 0.3 eV, the lowest energy that is looked at, to 0.89 eV the crystal is hyperbolic: ε₁ is negative for one polarisation and positive for another, and in both larger in size than ε₂. The loss matters least at 0.70 eV, where ε is −18 + 3.9i across c and 32 + 6.4i along c. Its upper end is set by the positive ε₁, and just beyond it ε is 32 + 33i along c. The next widest such range is from 1.27 to 1.51 eV.", "Along the direction that has next to no free electrons, ε₁ is negative near 1.4 eV, just above a strong transition between bands. Local fields would move that resonance up, and its lifetime, which the smearing here gives no far tail, would weaken it. So a contrast, a colour or a hyperbolic range that rests on it is unreliable."]}, "run_times": {"this_property": ["r²SCAN+rVV10 single point with independent-particle optics (12 atoms, 243 k-points, 110 empty bands, k·p interpolation between the k-points): 97 min on 4 vCPUs (Intel Xeon)."]}}